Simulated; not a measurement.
{"formula": "Y5Zn2Bi", "space_group": "I4/mcm", "property": "relaxed structure and formation energy", "method": {"name": "r²SCAN", "program": "our DFT code", "known_error": "On alloys and other crystals with few anions or none in our tests, it missed measured formation enthalpies by 0.05 eV per atom and volumes by 1.5% on average. Its competing phases and elements may have used any of our builds. Put on one zero, their energies agreed within 0.13 meV per atom in nine of ten, but about one magnetic run in fifty ended in another state."}, "notes": ["A learned potential took the relaxation's first steps, and DFT finished it. No distortion of lower symmetry was looked for, except any that an order of spins or orbitals brings, so the crystal may be unstable against one.", "The values with spin–orbit coupling rest on a further run, with no atom moved and the spins started along c. All the others leave it out. In our tests on six compounds, our DFT code and VASP differed by 0.01 eV per atom on average in the coupling's effect on the formation energy.", "The hull is built from a list of measured and predicted phases of these elements, in the same method. Most of those were relaxed by a learned potential and then loosely by DFT, which in a few left the potential's cell as it was.", "In our tests the cohesive energies of 22 transition metals missed by 0.4 eV per atom on average, and a compound carries its elements' errors in proportion.", "Without spin–orbit coupling, which lowers free atoms of Tl, Pb, Bi and Po, the cohesive energy is too high.", "The states at the Fermi level are averaged over about 0.1 eV.", "A label such as Y1 counts that element's sites, in the structure's order.", "The formation energy is relative to hcp Y (ferromagnetic in r²SCAN, unlike the real metal; the moments lower that metal by about 40 meV per Y atom), hcp Zn and rhombohedral Bi.", "Our list of phases has no other structure of this formula, so none was compared."], "caution": "Some of these results are doubtful; see the notes after them.", "structure": {"cell": {"a": 8.147, "c": 12.942}, "sites": [["Y", "4c", 0, 0, 0], ["Y", "16l", 0.1537, 0.6537, 0.1415], ["Zn", "8h", 0.3612, 0.8612, 0], ["Bi", "4a", 0, 0, 0.25]], "relaxed_in": "r²SCAN", "before_relaxation": {"source": "a calculated one from the Alexandria database", "space_group": "I4/mcm", "cell": {"a": 8.197, "c": 12.905}, "sites": [["Y", "4c", 0, 0, 0], ["Y", "16l", 0.1526, 0.6526, 0.1422], ["Zn", "8h", 0.3593, 0.8593, 0], ["Bi", "4a", 0, 0, 0.25]]}}, "values": {"formation_energy_eV_per_atom": -0.508, "energy_above_hull_meV_per_atom": 0, "cohesive_energy_eV_per_atom": 3.74, "band_gap_eV": 0.0, "states_at_fermi_level_per_eV_per_atom": 0.63, "unenhanced_sommerfeld_coefficient_mJ_per_K2_per_mol_of_atoms": 1.49, "density_g_per_cm3": 6.06, "volume_Å3_per_atom": 26.85, "magnetic_order": "ferromagnetic", "kind_of_order_is_decided_in_this_method": false, "net_moment_μB_per_formula_unit": 0.28, "formation_energy_with_spin_orbit_eV_per_atom": -0.496, "band_gap_with_spin_orbit_eV": 0.0, "states_at_fermi_level_with_spin_orbit_per_eV_per_atom": 0.63, "dimensions_of_bonding": 3, "is_polar": false, "nearest_neighbours_Å": {"Y–Zn": 3.01, "Y–Bi": 3.24}, "neighbours": {"Y1": "4 Zn at 3.15 Å, 2 Bi at 3.24 Å and 8 Y at 3.59 Å", "Y2": "3 Zn at 3.01 Å, 2 Bi at 3.39 Å and 7 Y at 3.54 to 3.76 Å", "Zn": "8 Y (6 at 3.01 and 2 at 3.15 Å) and 1 Zn at 3.20 Å", "Bi": "10 Y (2 at 3.24 and 8 at 3.39 Å)"}, "lowest_mixture_of_other_formulas": [{"formula": "Y5ZnBi2", "space_group": "Pnma", "share_of_atoms": 0.5, "formation_energy_eV_per_atom": -0.692, "structure_is_by_analogy": true}, {"formula": "Y2Zn", "space_group": "Pnma", "share_of_atoms": 0.375, "formation_energy_eV_per_atom": -0.273, "structure_is_from": "OQMD"}, {"formula": "YZn", "space_group": "Pm-3m", "share_of_atoms": 0.125, "formation_energy_eV_per_atom": -0.385, "structure_is_from": "the Materials Project"}], "energy_above_that_mixture_meV_per_atom": -11}, "notes_on_the_results": {"notes": ["Its moments are too faint for the states to be ranked, so the kind of order isn't decided.", "The relaxed crystal is itself among the listed phases, one from Alexandria.", "DFT often gives a metal weak moments that the real one lacks, so this one's may not be real."]}, "run_times": {"relaxation_and_ground_state": ["The learned potential PET-MAD, first guess at the structure, which DFT may not use (16 atoms): 11 s on 4 vCPUs (AMD EPYC).", "Our DFT code, r²SCAN single point, 2 runs (16 atoms): 13 s (5×5×5 k-mesh, light settings) and 31 s (3×3×3 k-mesh, spin-polarised) on 4 vCPUs.", "Our DFT code, r²SCAN single point, 9 runs (spin-polarised): from 11 s to 33 s (both of those: 16 atoms, 5×5×5 k-mesh, light settings) on 16 vCPUs (AMD EPYC), summing to 3.1 min.", "Our DFT code, r²SCAN relaxation (16 atoms, 5×5×5 k-mesh, spin-polarised, 4 steps): 35 s on 16 vCPUs (AMD EPYC).", "Our DFT code, r²SCAN single point with band energies (16 atoms, 200 k-points, bands at 59 k-points, spin-polarised): 35 s on 16 vCPUs (AMD EPYC).", "Our DFT code, r²SCAN single point with density of states (16 atoms, 75 k-points, 600-point k-mesh for the density of states, spin-polarised): 28 s on 16 vCPUs (AMD EPYC).", "Our DFT code, r²SCAN+SOC single point with density of states (16 atoms, 75 k-points, 600-point k-mesh for the density of states): 74 s on 16 vCPUs (AMD EPYC).", "Together these used 1.7 vCPU-hours."]}}